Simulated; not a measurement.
{"formula": "PdCu2Ga2", "space_group": "C2/m", "property": "relaxed structure and formation energy", "method": {"name": "r²SCAN", "program": "dft", "known_error": "On alloys and other crystals with few anions or none in our tests, it missed measured formation enthalpies by 0.05 eV per atom and volumes by 1.5% on average. Its competing phases and elements may have used any of our builds. Put on one zero, their energies agreed within 0.13 meV per atom in nine of ten, but about one magnetic run in fifty ended in another state."}, "notes": ["A learned potential took the relaxation's first steps, and DFT finished it. No distortion of lower symmetry was looked for, except any that an order of spins or orbitals brings, so the crystal may be unstable against one.", "The hull is built from a list of measured and predicted phases of these elements, in the same method. Most of those were relaxed by a learned potential and then loosely by DFT, which in a few left the potential's cell as it was.", "In our tests the cohesive energies of 22 transition metals missed by 0.4 eV per atom on average, and a compound carries its elements' errors in proportion.", "The states at the Fermi level are averaged over about 0.1 eV.", "The formation energy is relative to fcc Pd (ferromagnetic in r²SCAN, unlike the real metal; the moments lower that metal by about 10 meV per Pd atom), fcc Cu and α-Ga.", "Our list of phases has no other structure of this formula, so none was compared."], "values": {"formation_energy_eV_per_atom": -0.27, "energy_above_hull_meV_per_atom": 64, "cohesive_energy_eV_per_atom": 3.78, "band_gap_eV": 0.0, "states_at_fermi_level_per_eV_per_atom": 0.25, "unenhanced_sommerfeld_coefficient_mJ_per_K2_per_mol_of_atoms": 0.59, "density_g_per_cm3": 9.21, "volume_Å3_per_atom": 13.44, "magnetic_order": "none", "dimensions_of_bonding": 3, "is_polar": false, "nearest_neighbours_Å": {"Cu–Ga": 2.57, "Pd–Ga": 2.61}, "neighbours": {"Pd": "6 Ga (4 at 2.61 and 2 at 2.70 Å) and 6 Cu (4 at 2.70 and 2 at 2.88 Å) [cuboctahedron]", "Cu": "6 Ga (2 at 2.57, 3 at 2.59 and 1 at 3.04 Å), 3 Cu (2 at 2.57 and 1 at 2.60 Å) and 3 Pd (2 at 2.70 and 1 at 2.88 Å) [cuboctahedron]", "Ga": "6 Cu (2 at 2.57, 3 at 2.59 and 1 at 3.04 Å), 3 Pd (2 at 2.61 and 1 at 2.70 Å) and 3 Ga (1 at 2.75 and 2 at 2.83 Å) [cuboctahedron]"}, "shortest_distances_of_other_pairs_Å": {"Pd–Pd": 3.51}, "lowest_mixture_of_other_formulas": [{"formula": "Cu9Ga4", "space_group": "P-43m", "share_of_atoms": 0.452, "formation_energy_eV_per_atom": -0.118, "structure_is_from": "the Materials Project"}, {"formula": "PdGa", "space_group": "P2_13", "share_of_atoms": 0.4, "formation_energy_eV_per_atom": -0.656, "structure_is_from": "the Materials Project"}, {"formula": "Cu10Ga7", "space_group": "C2/m", "share_of_atoms": 0.148, "formation_energy_eV_per_atom": -0.121, "structure_is_by_analogy": true}], "energy_above_that_mixture_meV_per_atom": 64}, "structure": {"cell": {"a": 8.27, "b": 3.507, "c": 6.162, "beta": 131.21}, "sites": [["Pd", "2a", 0, 0, 0], ["Cu", "4i", 0.3965, 0, 0.5919], ["Ga", "4i", 0.1931, 0, 0.7784]], "relaxed_in": "r²SCAN", "before_relaxation": {"source": "a calculated one from the Alexandria database", "space_group": "C2/m", "cell": {"a": 8.357, "b": 3.612, "c": 6.226, "beta": 131.97}, "sites": [["Pd", "2a", 0, 0, 0], ["Cu", "4i", 0.3979, 0, 0.5931], ["Ga", "4i", 0.196, 0, 0.7815]]}}, "notes_on_the_results": {"notes": ["No lower state came from starting with parallel spins."]}, "run_times": {"relaxation_and_ground_state": ["The learned potential PET-MAD, first guess at the structure, which DFT may not use (5 atoms): 14 s on 4 vCPUs (AMD EPYC).", "r²SCAN single point, 5 runs (5 atoms): from 7 s (160 k-points, spin-polarised) to 20 s (1,296 k-points) on 4 vCPUs (AMD EPYC), summing to 66 s.", "r²SCAN relaxation, 2 runs (5 atoms, 13 steps): 16 s (576 k-points) and 35 s (1,296 k-points) on 16 vCPUs (AMD EPYC).", "r²SCAN single point with band energies (5 atoms, 672 k-points, bands at 814 k-points): 9 s on 16 vCPUs (AMD EPYC).", "Together these used 21 vCPU-minutes."]}}